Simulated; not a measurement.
{"formula": "CsNiHfS3", "space_group": "Cmcm", "property": "relaxed structure and formation energy", "method": {"name": "r²SCAN", "program": "dft", "known_error": "On magnetic metals in our tests, it missed measured formation enthalpies by 0.08 eV per atom and volumes by 2% on average. Its competing phases and elements may have used any of our builds. Put on one zero, their energies agreed within 0.13 meV per atom in nine of ten, but about one magnetic run in fifty ended in another state."}, "notes": ["A learned potential took the relaxation's first steps, and DFT finished it. No distortion of lower symmetry was looked for, except any that an order of spins or orbitals brings, so the crystal may be unstable against one.", "The hull is built from a list of measured and predicted phases of these elements, in the same method. Most of those were relaxed by a learned potential and then loosely by DFT, which in a few left the potential's cell as it was.", "In our tests the cohesive energies of 22 transition metals missed by 0.4 eV per atom on average, and a compound carries its elements' errors in proportion.", "A label such as S1 counts that element's sites, in the structure's order.", "r²SCAN can give a metal moments that are too large, or that the real one lacks, and can choose the wrong order."], "caution": "Some of these results are doubtful; see the notes after them.", "structure": {"cell": {"a": 3.704, "b": 15.505, "c": 9.8}, "sites": [["Cs", "4c", 0, 0.2596, 0.25], ["Ni", "4c", 0, 0.5348, 0.25], ["Hf", "4a", 0, 0, 0], ["S", "4c", 0, 0.9494, 0.25], ["S", "8f", 0, 0.3901, 0.5522]], "relaxed_in": "r²SCAN", "before_relaxation": {"source": "a calculated one from the Open Quantum Materials Database", "space_group": "Cmcm", "cell": {"a": 3.682, "b": 15.694, "c": 9.716}, "sites": [["Cs", "4c", 0, 0.2573, 0.25], ["Ni", "4c", 0, 0.5285, 0.25], ["Hf", "4a", 0, 0, 0], ["S", "4c", 0, 0.9447, 0.25], ["S", "8f", 0, 0.3909, 0.5556]]}}, "values": {"formation_energy_eV_per_atom": -1.443, "energy_above_hull_meV_per_atom": 12, "cohesive_energy_eV_per_atom": 4.87, "band_gap_eV": 0.0, "states_at_fermi_level_per_eV_per_atom": 0.14, "unenhanced_sommerfeld_coefficient_mJ_per_K2_per_mol_of_atoms": 0.34, "density_g_per_cm3": 5.5, "volume_Å3_per_atom": 23.45, "magnetic_order": "ferromagnetic", "kind_of_order_is_decided_in_this_method": false, "net_moment_μB_per_formula_unit": 1.0, "dimensions_of_bonding": 3, "is_polar": false, "nearest_neighbours_Å": {"Ni–S": 2.26, "Hf–S": 2.57, "Cs–S": 3.48}, "neighbours": {"Cs": "8 S (2 at 3.48, 4 at 3.55 and 2 at 3.59 Å)", "Ni": "4 S (2 at 2.26 and 2 at 2.28 Å) and 4 Hf at 3.12 Å [NiS₄ tetrahedron, angles 107 to 118°]", "Hf": "6 S at 2.57 Å and 4 Ni at 3.12 Å [HfS₆ octahedron]", "S1": "2 Ni at 2.28 Å (109° apart), 2 Hf at 2.57 Å and 2 Cs at 3.48 Å", "S2": "1 Ni at 2.26 Å, 2 Hf at 2.57 Å and 3 Cs (2 at 3.55 and 1 at 3.59 Å)"}, "shortest_distances_of_other_pairs_Å": {"Cs–Cs": 3.7, "Ni–Ni": 3.7, "Hf–Hf": 3.7, "Cs–Ni": 3.95}, "lowest_mixture_of_other_formulas": [{"formula": "Cs2HfS3", "space_group": "Cmcm", "share_of_atoms": 0.429, "formation_energy_eV_per_atom": -1.77, "structure_is_by_analogy": true}, {"formula": "CsHf4S8", "space_group": "R-3m", "share_of_atoms": 0.309, "formation_energy_eV_per_atom": -1.852, "structure_is_from": "Alexandria"}, {"formula": "Ni3S2", "space_group": "R32", "share_of_atoms": 0.238, "formation_energy_eV_per_atom": -0.432, "structure_is_from": "the Materials Project"}, {"formula": "Ni", "share_of_atoms": 0.024}], "energy_above_that_mixture_meV_per_atom": -8}, "notes_on_the_results": {"notes": ["The states at the Fermi level are averaged over about 0.1 eV. Its bands overlap so little that this average may be what gives it most of them, so they and the Sommerfeld coefficient are only rough.", "Through its 4 S, Ni shares edges with 4 Hf, and corners with 2 Ni (Ni–S–Ni 109°). Through its 6 S, Hf shares edges with 4 Ni and 2 Hf, and corners with 2 Hf (Hf–S–Hf 144°). That count leaves out Cs.", "The formation energy is relative to bcc Cs, ferromagnetic fcc Ni, hcp Hf and orthorhombic S₈.", "The crystal lies 12 meV per atom above another structure of this formula, one from Alexandria in space group P-1. That structure has a formation energy of −1.455 eV per atom and 24.4 Å³ per atom, and is listed with 12 atoms in its primitive cell. On its own mesh of k-points, that structure's gap is 0.5 eV in r²SCAN (a full calculation may find another magnetic order, and a gap that differs by about 1 eV).", "The magnetic order is undecided, since an order that lay near or below parallel spins in rougher runs has no final run on this structure.", "A distortion to a lower symmetry shifts atoms by up to 0.09 Å, which is averaged out in the structure that is given. Before that averaging, half of Ni has 4 S (1 at 2.24, 2 at 2.27 and 1 at 2.30 Å) and half has 4 S (2 at 2.25, 1 at 2.27 and 1 at 2.30 Å).", "It has no gap, as the valence and conduction bands overlap, by at least 0.07 eV.", "A further run with spin–orbit coupling isn't counted, since we couldn't show that it has the same state of the electrons.", "Its bands, in r²SCAN, touch or overlap only slightly, and that functional can close a real gap.", "The bands are those of the cell of 48 atoms that gives the energy. It is made of copies or near copies of a smaller one, of 12 atoms, but a fresh run in that ended 3.7 meV per atom higher, with no gap on its own k-mesh. Such a difference can come from another state of the electrons, from a slight distortion that is lost, or from the k-mesh.", "A further start on the same structure and k-points, with the DFT code's light search for a lower state, ended at the same energy, as far as two builds can be compared. That search tries few states, and is no full test of this one's stability, so there may be a lower one, with other bands."]}, "run_times": {"relaxation_and_ground_state": ["The learned potential PET-OMat, first guess at the structure, which DFT may not use (12 atoms): 10 s on 4 vCPUs (AMD EPYC).", "r²SCAN single point (12 atoms, 40 k-points, spin-polarised): 3.8 min on 4 vCPUs (Intel Xeon).", "r²SCAN relaxation, 7 runs (spin-polarised): from 18 s (12 atoms, 144 k-points, 7 steps) to 14 min (48 atoms, 36 k-points, 8 steps) on 16 vCPUs, summing to 41 min.", "r²SCAN single point, 3 runs (12 atoms, 120 k-points, light settings): from 15 s to 40 s (spin-polarised) on 4 vCPUs (Intel Xeon), summing to 85 s.", "r²SCAN single point, 23 runs (spin-polarised): from 8 s (12 atoms, 192 k-points, light settings) to 5.7 min (48 atoms, 120 k-points) on 16 vCPUs, summing to 33 min.", "r²SCAN single point with band energies, 4 runs (48 atoms, 120 k-points, spin-polarised): from 4.5 min (bands at 18 k-points) to 16 min (bands at 106 k-points) on 16 vCPUs (Intel Xeon), summing to 34 min.", "r²SCAN single point with density of states (12 atoms, 81 k-points, 648-point k-mesh for the density of states, spin-polarised): 32 s on 16 vCPUs (Intel Xeon).", "r²SCAN+SOC single point with density of states (12 atoms, 81 k-points, 648-point k-mesh for the density of states): 1.9 min on 16 vCPUs (Intel Xeon).", "r²SCAN single point with a light search for a lower state (48 atoms, 120 k-points, spin-polarised): 45 min on 16 vCPUs (Intel Xeon).", "Together these used 42 vCPU-hours."]}}